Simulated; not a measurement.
{"formula": "Sc3SeBr7", "space_group": "P3m1", "property": "spin–orbit splittings at the band edges", "method": {"name": "r²SCAN with spin–orbit coupling", "program": "dft", "known_error": "In our tests on 11 semiconductors with no atom heavier than tellurium, r²SCAN's split-off energies were typically 5% under the measured ones (in Carrier and Wei, arXiv:cond-mat/0403409), while its gaps are usually too narrow, and its spin splittings have had only one test against measurement (Sakano et al., arXiv:1205.3005)."}, "notes": ["The bands, and so the gap, were made self-consistent with spin–orbit coupling, with no atom moved.", "Coordinates of k are in the reciprocal axes of the conventional cell.", "The remaining notes are on the crystal's structure and ground state.", "The gap of a halide in r²SCAN+rVV10 is typically 25 to 35% too narrow, by our tests."], "structure": {"cell": {"a": 7.652, "c": 6.219}, "sites": [["Sc", "3d", 0.1606, 0.8394, 0], ["Se", "1a", 0, 0, 0.2397], ["Br", "1b", "1/3", "2/3", 0.7443], ["Br", "3d", 0.4964, 0.5036, 0.2319], ["Br", "3d", 0.8361, 0.1639, 0.7498]], "relaxed_in": "r²SCAN+rVV10", "starting_structure": "a calculated one, made by putting other elements into a structure from the Materials Project or the Crystallography Open Database and relaxing it with the learned potential PET-OMat"}, "values": {"r²SCAN_gap_without_the_coupling_eV": 2.66, "r²SCAN_gap_with_the_coupling_eV": 2.54, "valence_top_at": "near k = (0.08, 0, 0)", "conduction_bottom_at": "A", "valence_spin_splitting_meV": 30, "valence_spin_splitting_coefficient_α_eV_Å": 0.28, "conduction_spin_splitting_meV": 0, "conduction_spin_splitting_coefficient_α_eV_Å": "under 0.05"}, "ground_state": {"method": "r²SCAN+rVV10", "program": "dft", "energy_above_hull_meV_per_atom": 19, "magnetic_order": "none"}, "notes_on_the_results": {"notes": ["Without the coupling, the conduction edge at A has three levels within 232 meV. With it, the second pair of levels there lies 3.9 meV higher than the first, and the third 234 meV higher. The closest fit to one threefold level has a split-off energy of 5.7 meV. That doesn't count as a value, since unrelated levels can fit so small an energy by chance.", "Without the coupling, the valence edge isn't a threefold level that lies clear of the other bands, so it gets no split-off energy.", "Spins at the valence edge: the band's two branches lie 30 meV apart. The edge lies 0.079 Å⁻¹ from Γ, where time reversal makes them meet, and 12 meV higher than the band there. Near Γ they part by 2αk, with a linear coefficient α of 0.28 eV Å across [0 0 1] and next to nothing along it. The spins circle round the point at right angles to k, in Rashba's pattern. Their component along any one axis makes up at most 50% of their squared length, with each direction of k weighted by its splitting squared. Rashba's pattern makes up 100% of the spins' squared length, with the same weights.", "Spins at the conduction edge: the band's two branches lie within 1 meV of each other. Near A they have no splitting that is linear in k, or one with a coefficient under 0.05 eV Å."]}, "run_times": {"this_property": ["r²SCAN single point, 2 runs (11 atoms): 12 s (36 k-points) and 18 s (150 k-points) on 4 vCPUs (Intel Xeon).", "r²SCAN single point with band energies, 4 runs (11 atoms, 36 k-points): from 14 s (bands at 15 k-points) to 21 s (bands at 40 k-points) on 4 vCPUs (Intel Xeon), summing to 67 s.", "r²SCAN+SOC single point with band energies (11 atoms, 36 k-points, with a search for the band edges over many further k-points): 42 s on 16 vCPUs (Intel Xeon).", "Together these used 18 vCPU-minutes."]}}